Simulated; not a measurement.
{"formula": "ZrPdZn2", "space_group": "Cmcm", "property": "orbital make-up of the electronic states", "method": {"name": "r²SCAN, with Löwdin's projections of the states", "program": "our DFT code", "known_error": "In our tests on 61 crystals, our DFT code and VASP agreed within 0.05 eV on a centre and 1 point on a share nine times in ten, but another choice of orbitals often changes a share by 10 to 60% of itself, and typically moves a centre by 0.1 eV, or by 0.3 for an early metal's d and 0.7 for a metal's p."}, "notes": ["Our DFT code projects the states on free atoms' orbitals, made orthogonal by Löwdin's method, and our own script averages over energy, so counts and shares are approximate.", "A shell's centre is the mean energy of the middle 80% of its filled states, over all its element's atoms, and its marks are the means around their 10% and 90% points. Its count includes its share of the bonds, so a formally empty shell has one too.", "In our tests against measurement (in arXiv:1505.05245 and arXiv:2007.11150), r²SCAN put the d states of Zn and Cd 1.6 to 3.2 eV too high.", "Energies are from the Fermi level, and states are counted down to −12 eV, or −17 for Zr 4d and Zn 3d. A shell may have gaps between its marks, so its centre is a mean and needn't be a level. Weight in a distant band can pull a mark far out, and the centre too.", "Densities of states are of both spins, and are converged to about 5%, except beside narrow peaks and in dips. Those at the Fermi level are averaged over about 0.1 eV, so beside a steep edge they take in its tail.", "The rest of the states lies in shells that aren't named, such as most elements' outer s, or in no orbital, as between the atoms. Most metals' empty p shells aren't projected on, so their neighbours' counts and shares take in part of that weight."], "values": {"filled_shells": {"Zr 4d": {"electrons_per_atom": 3.3, "centre_eV": -1.99, "lower_mark_eV": -5.6, "upper_mark_eV": -0.2}, "Pd 4d": {"electrons_per_atom": 9.4, "centre_eV": -3.64, "lower_mark_eV": -5.3, "upper_mark_eV": -2.3}, "Zn 3d": {"electrons_per_atom": 9.9, "centre_eV": -7.34, "lower_mark_eV": -7.8, "upper_mark_eV": -6.8}}, "states_at_the_fermi_level_per_eV_per_atom": 0.73, "mean_states_per_eV_per_atom_in_ranges_from_the_fermi_level": {"−1.5 to 0 eV": 0.56, "−0.3 to 0 eV": 0.7, "0 to 0.3 eV": 0.69, "0 to 1.5 eV": 0.46}, "shares_at_the_fermi_level_percent": {"Zr 4d": 58, "Pd 4d": 8, "Zn 3d": 1, "the rest": 33}, "states_at_the_fermi_level_per_eV_per_atom_of_its_element": {"Zr 4d": 1.7, "Pd 4d": 0.22, "Zn 3d": 0.019}}, "structure": {"cell": {"a": 4.309, "b": 9.379, "c": 6.499}, "sites": [["Zr", "4c", 0, 0.0843, 0.25], ["Pd", "4c", 0, 0.7939, 0.25], ["Zn", "8f", 0, 0.3746, 0.0559]], "relaxed_in": "r²SCAN", "starting_structure": "a guess, made by putting other elements into a known structure and scaling its cell"}, "ground_state": {"method": "r²SCAN", "program": "our DFT code", "energy_above_hull_meV_per_atom": 52, "magnetic_order": "none"}, "notes_on_the_results": {"notes": ["Within 1.5 eV of the Fermi level the density of states, per eV and atom and averaged over about 0.1 eV, is highest (0.74) at +0.05 eV. It stays above half of that from −1.18 to +0.53 eV. Within 1.5 eV of the Fermi level it is lowest (0.23) at +0.75 eV."]}, "run_times": {"this_property": ["Our DFT code, r²SCAN single point with density of states (8 atoms, 486 k-points, 2,890-point k-mesh for the density of states): 13 s on 16 vCPUs (AMD EPYC)."]}}